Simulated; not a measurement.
{"subject": "diamond with N on 0.781% of the C sites (1.4×10²¹ cm⁻³)", "series": ["Dopants on 0.781% of the C sites of diamond (1.4×10²¹ cm⁻³)", "N in diamond"], "host": {"name": "diamond", "space_group": "Fd-3m", "conventional_vectors_ang": {"a": [3.56, 0.0, 0.0], "b": [0.0, 3.56, 0.0], "c": [0.0, 0.0, 3.56]}, "about": "Its lattice was relaxed beforehand in our DFT code, with r²SCAN.", "conduction_edge_at": "0.73 of the way from Γ to X", "valence_edge_at": "Γ"}, "cell": {"about": "One neutral dopant in a periodic cell with the undoped lattice, so the dopants form an ordered array, all of them substitutional, with no pairs, clusters or compensating defects. It doesn't show whether so much can be dissolved, or how much of it would be active in a real sample. In particular, one neutral dopant can't form a negative DX centre by taking another's electron.", "formula": "C127N", "nearest_dopants_apart_ang": 10.1, "vectors_ang": [[0.0, 7.119, 7.119], [7.119, 0.0, 7.119], [7.119, 7.119, 0.0]]}, "structure": {"method": "r²SCAN in VASP 6.6.1 (our patched build), on a k-mesh of 3×3×3, through Γ, with our own optimiser. PBEsol first relaxed 6 starts with no symmetry in a cell of 64 atoms: the dopant on its site, with its neighbours moved out or in, with a bond broken in either of two ways, and shaken. r²SCAN then relaxed the lowest few there, each with the symmetry that it nearly had, and the best once more with no symmetry and a bond stretched. The lowest, and up to three others that might be lower at this concentration, were then relaxed in this cell. A form with less symmetry is taken only if it's lower by about 0.03 eV. In r²SCAN, a dopant whose valence differs from the replaced atom's began with a moment, and unless one is given lost it, or was lower without it. A hybrid's own relaxation, which wasn't run, might trap a carrier that this leaves free.", "site": "C site, beside 4 C", "point_group": "3m", "keeps_the_site's_symmetry": false, "dopant's_move_ang": 0.23, "bonds_ang": ["C 1.472", "C 1.472", "C 1.472", "C 2.024"], "moment_bohr_magnetons": 1.0, "the_replaced_atom's_bonds_ang": ["C 1.541", "C 1.541", "C 1.541", "C 1.541"], "atoms_near_the_dopant_ang": ["N 0.000 0.000 0.000", "C -0.779 0.976 0.779", "C 0.976 -0.779 0.779", "C -0.779 -0.779 -0.976", "C 1.168 1.168 -1.168", "C -1.670 -1.670 -0.123", "C 0.123 -1.670 1.670", "C -1.670 0.123 1.670", "C 1.892 0.135 1.638", "C -1.638 0.135 -1.893", "C 0.135 1.893 1.638", "C -1.638 1.893 -0.135", "C 0.135 -1.638 -1.893", "C 1.892 -1.638 -0.135", "C 1.929 1.929 -0.156", "C 0.156 1.929 -1.929", "C 1.929 0.156 -1.929", "C -0.768 -0.768 2.553", "C -2.553 -0.768 0.768", "C -0.768 -2.553 0.768", "C 1.018 1.018 2.539", "C -2.539 1.018 -1.018", "C 1.018 -2.539 -1.018", "C -0.748 2.793 -1.021", "C 1.021 2.793 0.748", "C 2.793 -0.748 -1.021", "C 1.021 -0.748 -2.793", "C 2.793 1.021 0.748", "C -0.748 1.021 -2.793", "C 0.127 0.128 3.433", "C -3.433 0.128 -0.127", "C 0.127 -3.433 -0.127", "C 0.132 3.687 -0.132", "C 3.687 0.132 -0.132", "C 0.132 0.132 -3.687", "C -2.543 1.017 2.543", "C 1.017 -2.543 2.543", "C -2.543 -2.543 -1.017", "C -2.533 2.794 0.759", "C -0.759 2.794 2.533", "C 2.794 -2.533 0.759", "C -0.759 -2.533 -2.794", "C 2.794 -0.759 2.533", "C -2.533 -0.759 -2.794", "C 2.822 1.023 -2.822", "C 1.023 2.822 -2.822", "C 2.822 2.822 -1.023", "C -1.655 -3.438 1.655", "C -3.438 -1.655 1.655", "C -1.655 -1.655 3.438"]}, "lattice_strain": {"method": "r²SCAN in VASP 6.6.1 (our patched build): the doped cell's stress, less the undoped cell's and corrected for the plane waves' cutoff and the forces left on its atoms, over the host's stiffness. This is the strain that would free the cell, to first order, averaged over the dopant's orientations. It includes the free carriers' own effect. The bands below are at the undoped lattice, and the gap's further change is the undoped host's under this strain, in r²SCAN.", "known_error": "Against measured lattices, for 17 dopants in Si, Ge, diamond, GaAs, GaSb and two oxides, the median error in the strain over the dopants' density was 0.25 Å³, or 9%, with every sign right, which passed our check. In those oxides, Nb's in SrTiO₃ was 1% too large, and Sn's in In₂O₃ 37% too small. It has no layered host.", "mean_linear_strain_percent": 0.074, "linear_strain_over_the_dopants'_density_ang3": 0.53, "gap's_further_change_eV": -0.005}, "bands": {"method": "Each method is a self-consistent run in VASP 6.6.1 (our patched build) on the structure above, with a Gaussian smearing of 0.08 eV and no spin–orbit coupling. Our own script unfolds its orbitals by projecting them on the host's Bloch states. A doped cell's band edge is where most of the weight of the host's edge state has gone, so the dopant's own states may lie in the gap beyond it. Where the dopant splits degenerate states, an edge or valley is the mean of those that fold onto one k-point of the cell. Changes are from the same cell with no dopant, and an edge's own shift is against the mean potential at the cores of the host's atoms beyond the dopant's neighbours. A share on an atom is that of the weight within all the atoms' spheres. Carriers count as free where over half of their orbital (or 35%, if that gives a whole number of them) lies on the host's few states nearest the edge, or nearly all on its nearest dozen, and the edge itself holds some. Two filled orbitals that share one such state evenly count as one. The plane waves reach 430 eV, with the PAW files C_GW and N_GW. Levels are from the doped cell's valence edge, and their ranges are over the k-points that were run. The dopant's own are the states with over a quarter of their weight on it, within the energies that were looked at.", "known_error": "Which of a dopant's carriers are bound, and its own levels, weren't checked against measurements, and one dopant in a cell can't be a mixture of charge states. Mo on 6.25% of In₂O₃'s In sites has no free electrons here in HSE06, though measured Mo-doped films have 2 to 5×10²⁰ cm⁻³. In our tests on F in ZnO and Al in Si, a cutoff of 620 eV with finer grids moved the meta-GGAs' change of gap, Fermi level and mass by at most 1%. For Al in 54 atoms of Si, a finer k-mesh moved HSE06's by 3%, 1% and under 1%. The array's shape matters. For 147 dopants in two shapes of cell, scaled to one concentration, r²SCAN's change of gap differed by a median of 0.012 eV (28% of it), and for one in ten by over 0.04 eV, or more than its own size.", "HSE06, a screened hybrid": {"k_mesh": "2×2×2, through Γ", "spin": "It was started with a moment, and the array's moments are all parallel. An edge's level is the two spins' mean.", "outcome": "It gives no free carriers.", "moment_bohr_magnetons": {"cell": 1.0, "in_the_dopant's_sphere": 0.17, "in_its_neighbours'": 0.41}, "undoped_gap_eV": 5.295, "gap_change_eV": -0.056, "conduction_edge": {"shift_eV": -0.066, "weight_kept_percent": 77, "on_the_dopant_percent": 3.8, "split_in_the_minority_spin_between": [{"shift_eV": -0.372, "weight_percent": 27}, {"shift_eV": -0.045, "weight_percent": 50}, {"shift_eV": 0.391, "weight_percent": 21}], "minority_spin_over_majority_eV": -0.19}, "valence_edge": {"shift_eV": -0.01, "weight_kept_percent": 97, "on_the_dopant_percent": 2.0, "split_in_the_minority_spin_between": [{"shift_eV": -0.047, "weight_percent": 66}, {"shift_eV": 0.11, "weight_percent": 31}], "minority_spin_over_majority_eV": 0.028}, "gap_between_the_cell's_filled_and_empty_bands_at_the_k_points_run_eV": 2.091, "conduction_band_at_the_level_that_one_electron_for_each_dopant_would_reach": {"slope_over_the_undoped_band's": 0.97, "at_each_pair_of_k_points": [0.99, 0.96], "with_only_the_seven_nearest_put_down_to_the_array": 0.95, "with_the_array's_own_slowing": 0.9, "weight_kept_percent": 72, "on_the_dopant_percent": 2.8, "mostly_in_its_shell": "s", "on_the_replaced_atom_when_undoped_percent": 0.8}, "impurity_bands_in_the_gap": [{"spin": "majority", "range_at_its_few_k_points_eV": [2.14, 2.55], "on_the_dopant_percent": 26, "on_its_neighbours_percent": 48, "can_hold_electrons": 1}, {"spin": "minority", "range_at_its_few_k_points_eV": [4.65, 5.21], "on_the_dopant_percent": 17, "on_its_neighbours_percent": 39, "can_hold_electrons": 1}], "dopant's_own_levels": [{"shell": "p", "spin": "majority", "range_at_its_few_k_points_eV": [2.14, 2.55], "on_the_dopant_percent": 27}], "energies_looked_at_eV": [-0.8, 8.7], "notes": ["The cell's own gap is narrower than that between these edges, since other states lie between them.", "Its k-mesh is too coarse to give a wide band's mean level or filling, and may part one such band into several entries."]}, "r²SCAN, a meta-GGA": {"k_mesh": "6×6×6, through Γ", "spin": "It was started with a moment, and the array's moments are all parallel. An edge's level is the two spins' mean.", "outcome": "It gives no free carriers.", "moment_bohr_magnetons": {"cell": 1.0, "in_the_dopant's_sphere": 0.17, "in_its_neighbours'": 0.41}, "undoped_gap_eV": 4.33, "gap_change_eV": -0.045, "conduction_edge": {"shift_eV": -0.055, "weight_kept_percent": 82, "on_the_dopant_percent": 3.8, "split_in_the_minority_spin_between": [{"shift_eV": -0.27, "weight_percent": 34}, {"shift_eV": -0.044, "weight_percent": 48}, {"shift_eV": 0.443, "weight_percent": 15}], "minority_spin_over_majority_eV": -0.165}, "valence_edge": {"shift_eV": -0.01, "weight_kept_percent": 97, "on_the_dopant_percent": 2.1, "split_in_the_minority_spin_between": [{"shift_eV": -0.046, "weight_percent": 66}, {"shift_eV": 0.1, "weight_percent": 31}], "minority_spin_over_majority_eV": 0.022}, "gap_between_the_cell's_filled_and_empty_bands_at_the_k_points_run_eV": 1.377, "conduction_band_at_the_level_that_one_electron_for_each_dopant_would_reach": {"slope_over_the_undoped_band's": 0.98, "at_each_pair_of_k_points": [1.01, 0.96], "with_only_the_seven_nearest_put_down_to_the_array": 0.96, "with_the_array's_own_slowing": 0.88, "weight_kept_percent": 76, "on_the_dopant_percent": 3.0, "mostly_in_its_shell": "s", "on_the_replaced_atom_when_undoped_percent": 0.8}, "impurity_bands_in_the_gap": [{"spin": "majority", "mean_eV": 2.28, "range_eV": [2.02, 2.44], "filled_percent": 100, "on_the_dopant_percent": 27, "on_its_neighbours_percent": 47, "can_hold_electrons": 1}, {"spin": "minority", "mean_eV": 4.14, "range_eV": [3.82, 4.39], "filled_percent": 0, "on_the_dopant_percent": 16, "on_its_neighbours_percent": 37, "can_hold_electrons": 1}], "dopant's_own_levels": [{"shell": "p", "lies": "in the gap", "spin": "majority", "mean_eV": 2.28, "range_eV": [2.02, 2.44], "filled_percent": 100, "on_the_dopant_percent": 27}], "energies_looked_at_eV": [-1.1, 7.8], "notes": ["The cell's own gap is narrower than that between these edges, since other states lie between them."]}, "TASK, a meta-GGA made for band gaps": {"k_mesh": "6×6×6, through Γ", "spin": "It was started with a moment, and the array's moments are all parallel. An edge's level is the two spins' mean.", "outcome": "It gives no free carriers.", "moment_bohr_magnetons": {"cell": 1.0, "in_the_dopant's_sphere": 0.18, "in_its_neighbours'": 0.43}, "undoped_gap_eV": 4.302, "gap_change_eV": -0.043, "conduction_edge": {"shift_eV": -0.059, "weight_kept_percent": 81, "on_the_dopant_percent": 3.9, "split_in_the_minority_spin_between": [{"shift_eV": -0.309, "weight_percent": 32}, {"shift_eV": -0.04, "weight_percent": 48}, {"shift_eV": 0.431, "weight_percent": 16}], "minority_spin_over_majority_eV": -0.178}, "valence_edge": {"shift_eV": -0.016, "weight_kept_percent": 97, "on_the_dopant_percent": 2.0, "split_in_the_minority_spin_between": [{"shift_eV": -0.046, "weight_percent": 66}, {"shift_eV": 0.092, "weight_percent": 31}], "minority_spin_over_majority_eV": 0.028}, "gap_between_the_cell's_filled_and_empty_bands_at_the_k_points_run_eV": 1.361, "conduction_band_at_the_level_that_one_electron_for_each_dopant_would_reach": {"slope_over_the_undoped_band's": 0.99, "at_each_pair_of_k_points": [1.02, 0.96], "with_only_the_seven_nearest_put_down_to_the_array": 0.97, "with_the_array's_own_slowing": 0.88, "weight_kept_percent": 79, "on_the_dopant_percent": 2.7, "mostly_in_its_shell": "s", "on_the_replaced_atom_when_undoped_percent": 0.8}, "impurity_bands_in_the_gap": [{"spin": "majority", "mean_eV": 2.18, "range_eV": [1.9, 2.35], "filled_percent": 100, "on_the_dopant_percent": 26, "on_its_neighbours_percent": 46, "can_hold_electrons": 1}, {"spin": "minority", "mean_eV": 4.07, "range_eV": [3.71, 4.31], "filled_percent": 0, "on_the_dopant_percent": 17, "on_its_neighbours_percent": 38, "can_hold_electrons": 1}], "dopant's_own_levels": [{"shell": "p", "lies": "in the gap", "spin": "majority", "mean_eV": 2.19, "range_eV": [2.0, 2.35], "filled_percent": 100, "on_the_dopant_percent": 26}], "energies_looked_at_eV": [-1.1, 7.8], "notes": ["The cell's own gap is narrower than that between these edges, since other states lie between them."]}, "LAK, a meta-GGA made for gaps and bonding": {"k_mesh": "6×6×6, through Γ", "spin": "It was started with a moment, and the array's moments are all parallel. An edge's level is the two spins' mean.", "outcome": "It gives no free carriers.", "moment_bohr_magnetons": {"cell": 1.0, "in_the_dopant's_sphere": 0.18, "in_its_neighbours'": 0.42}, "undoped_gap_eV": 4.749, "gap_change_eV": -0.06, "conduction_edge": {"shift_eV": -0.068, "weight_kept_percent": 77, "on_the_dopant_percent": 4.0, "split_in_the_minority_spin_between": [{"shift_eV": -0.351, "weight_percent": 28}, {"shift_eV": -0.045, "weight_percent": 49}, {"shift_eV": 0.361, "weight_percent": 20}], "minority_spin_over_majority_eV": -0.178}, "valence_edge": {"shift_eV": -0.008, "weight_kept_percent": 97, "on_the_dopant_percent": 2.2, "split_in_the_minority_spin_between": [{"shift_eV": -0.046, "weight_percent": 66}, {"shift_eV": 0.109, "weight_percent": 31}], "minority_spin_over_majority_eV": 0.023}, "gap_between_the_cell's_filled_and_empty_bands_at_the_k_points_run_eV": 1.564, "conduction_band_at_the_level_that_one_electron_for_each_dopant_would_reach": {"slope_over_the_undoped_band's": 0.99, "at_each_pair_of_k_points": [1.02, 0.96], "with_only_the_seven_nearest_put_down_to_the_array": 0.97, "with_the_array's_own_slowing": 0.86, "weight_kept_percent": 79, "on_the_dopant_percent": 3.0, "mostly_in_its_shell": "s", "on_the_replaced_atom_when_undoped_percent": 0.8}, "impurity_bands_in_the_gap": [{"spin": "majority", "mean_eV": 2.4, "range_eV": [2.16, 2.55], "filled_percent": 100, "on_the_dopant_percent": 27, "on_its_neighbours_percent": 48, "can_hold_electrons": 1}, {"spin": "minority", "mean_eV": 4.44, "range_eV": [4.12, 4.66], "filled_percent": 0, "on_the_dopant_percent": 17, "on_its_neighbours_percent": 40, "can_hold_electrons": 1}], "dopant's_own_levels": [{"shell": "p", "lies": "in the gap", "spin": "majority", "mean_eV": 2.4, "range_eV": [2.16, 2.55], "filled_percent": 100, "on_the_dopant_percent": 27}], "energies_looked_at_eV": [-1.0, 8.2], "notes": ["The cell's own gap is narrower than that between these edges, since other states lie between them."]}, "agreement": "The methods agree on the number of free carriers. At the undoped lattice the gap narrows in HSE06, r²SCAN, TASK and LAK."}, "run_times": ["PBEsol relaxation of a doped cell in VASP, 6 runs (64 atoms): 139 to 407 s each on 8 vCPUs (AMD EPYC).", "r²SCAN relaxation of a doped cell in VASP (64 atoms): 580 s on 16 vCPUs (AMD EPYC).", "r²SCAN relaxation of a doped cell in VASP (64 atoms): 314 s on 8 vCPUs (AMD EPYC).", "r²SCAN relaxation of a doped cell in VASP, 2 runs (64 to 128 atoms): 1,428 to 1,680 s each on 32 vCPUs (AMD EPYC).", "r²SCAN stress of the doped cell in VASP (128 atoms): 3,212 s on 32 vCPUs (AMD EPYC).", "r²SCAN stress of the undoped cell in VASP (128 atoms): 1,058 s on 32 vCPUs (Intel Xeon).", "r²SCAN bands of the doped cell in VASP (128 atoms): 2,483 s on 32 vCPUs (AMD EPYC).", "r²SCAN bands of the undoped cell in VASP (128 atoms): 765 s on 32 vCPUs (AMD EPYC).", "TASK bands of the doped cell in VASP (128 atoms): 2,371 s on 32 vCPUs (Intel Xeon).", "TASK bands of the undoped cell in VASP (128 atoms): 752 s on 32 vCPUs (AMD EPYC).", "LAK bands of the doped cell in VASP (128 atoms): 3,655 s on 32 vCPUs (AMD EPYC).", "LAK bands of the undoped cell in VASP (128 atoms): 535 s on 32 vCPUs (AMD EPYC).", "HSE06 bands of the doped cell in VASP (128 atoms): 6,642 s on 32 vCPUs (AMD EPYC).", "HSE06 bands of the undoped cell in VASP (128 atoms): 3,435 s on 32 vCPUs (AMD EPYC)."]}